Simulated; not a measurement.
{"formula": "Pd2TiSn", "space_group": "Fm-3m", "property": "surface energy and work function", "of": {"face": "(1 0 0)", "termination": "half a plane of Pd, with TiSn at 1.60 Å beneath it as cut"}, "method": {"name": "r²SCAN on a slab", "program": "dft", "known_error": "In our r²SCAN tests, work functions were 0.2 eV too low on average and up to 0.7 (37 faces of 16 crystals), and five elements' mean surface energies within 21% of measurement; compounds' are untested."}, "notes": ["The surface stress is rough: in our test on one face of a metal, it went from 0.8 to 1.9 N/m with the mesh and the thickness.", "The cut leaves half of one plane on each side, and a face that ends in a whole plane can have very different values.", "The cut breaks 19.4 Pd–Pd (3.21 Å), 19.4 Pd–Sn (2.78 Å), 19.4 Pd–Ti (2.78 Å) and 9.7 Ti–Sn (3.21 Å) bonds per nm², for the two new faces together.", "The slab is bare and stoichiometric. A learned potential (PET-OMat) chose its cut and starting positions, from which r²SCAN relaxed it. A reconstruction may have been missed, and no other thickness was tried.", "The values leave out spin–orbit coupling."], "structure": {"cell": {"a": 6.418}, "sites": [["Pd", "8c", 0.25, 0.25, 0.25], ["Ti", "4a", 0, 0, 0], ["Sn", "4b", 0.5, 0.5, 0.5]], "relaxed_in": "r²SCAN", "starting_structure": "a calculated one from the Materials Cloud three-dimensional crystals database, as copied in the data set Massive Atomic Diversity", "slab": {"atoms": 40, "thickness_A": 16.0, "surface_cell": {"a": 4.54, "b": 9.08, "gamma": 90.0}}}, "values": {"surface_energy_J_per_m2": 1.64, "work_function_eV": 4.43, "tensile_surface_stress_averaged_over_directions_N_per_m": 2.2, "outer_atoms_move_out_from_slab_middle_A": {"Pd": {"least": -0.43, "greatest": -0.25}}}, "ground_state": {"method": "r²SCAN", "program": "dft", "energy_above_hull_meV_per_atom": 25, "magnetic_order": "none"}, "notes_on_the_results": {"notes": ["Another cut of this face gives 1.64 J/m², as the mean of its two sides."]}, "run_times": {"this_property": ["The learned potential PET-OMat, first guess at the structure, which DFT may not use (4 atoms): 6 s on 4 vCPUs (Intel Xeon).", "The learned potential PET-OMat, screening and relaxations of candidate slabs, 3 runs (at most 112 atoms): from 41 s (1 face) to 81 s (8 faces) on 16 vCPUs (Intel Xeon), summing to 2.8 min.", "r²SCAN relaxation in a fixed cell, 5 runs (cell with vacuum): from 19 s (16 atoms, 64 k-points, 6 steps) to 2.7 min (40 atoms, 32 k-points, 8 steps) on 16 vCPUs (AMD EPYC), summing to 5.0 min.", "r²SCAN single point, 4 runs (cell with vacuum): from 18 s (20 atoms, 144 k-points) to 61 s (40 atoms, 72 k-points) on 16 vCPUs (AMD EPYC), summing to 3.0 min.", "r²SCAN single point, 6 runs: from 22 s (4 atoms, 2,592 k-points) to 1.9 min (8 atoms, 1,512 k-points) on 4 vCPUs (AMD EPYC), summing to 6.0 min.", "Together these used 3.3 vCPU-hours.", "These runs were for 5 cuts of its faces together."]}}